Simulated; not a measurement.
{"molecule": "V(OMe)3", "what": "How trimethoxovanadium ionises, takes up an electron and breaks into ions, in the gas", "formula": "C3H9O3V", "ligands": {"OMe": "methoxo"}, "about": "Each species is calculated as one molecule in vacuum, in its lowest form found. Molecules are chosen to fill series, and some have never been made.", "series": ["The ions of M(OMe)3, in the gas", "The ions of VX3, in the gas", "The ions of V(OMe)ₙ, in the gas", "Ions by the loss of OMe from M(OMe)3, in the gas", "Ions by the loss of X from VX3, in the gas", "Ions by the loss of OMe from V(OMe)ₙ, in the gas"], "method": {"program": "PySCF 2.15.1, with density fitting. Our own code converges most of its orbitals, by direct minimisation, moves the atoms, and does some of its sums in a faster order.", "structures": "Relaxed in ωB97X-D3(BJ) and def2-TZVP (def2-SVP on C and H past 12 atoms), with core potentials beyond Kr, and with diffuse s and p functions for an anion. Differences of its forces gave the harmonic vibrations. Hirshfeld's charges and spins rest on spherical, spin-restricted Hartree–Fock atoms in their ground configurations, with fractional fillings.", "search": "A neutral's shapes, conformers and spins were searched with the learned potential OrbMol-v2, and then with DFT. Each ion was relaxed in its likely spins, first in def2-SVP, from the neutral's structure, from forms that the potential proposed and, with up to 8 atoms, from stretched and bent ones. It's the lowest form that any start reached, even if its bonds changed. Other isomers weren't searched for, and may lie lower.", "energies": "Differences of single points on those structures, with all electrons and scalar relativity (X2C), in x2c-TZVPPall with diffuse s, p and d functions (on H, x2c-TZVPall with a diffuse s). Each electronic state is the lowest found in ωB97X-D3(BJ), and the other methods start from it. Open shells are unrestricted, and so is a singlet where that was found to lower it. The main method is ωB97M-V, whose VV10 term is added after convergence, and B2GP-PLYP is a double hybrid. Each species has the spin that is lowest in ωB97M-V, unless all three other functionals put another lower. PBE0, and r²SCAN more so, tend to spread a hole or an extra electron too widely, which makes such ions too stable. An anion counts only if it holds its electron, in ωB97M-V and at its own structure, since the energy of one that doesn't depends on the basis.", "CCSD(T)": "On BHandHLYP's determinant of the same state, in x2c-QZVPPall with diffuse s to f functions (on H, x2c-TZVPPall with diffuse s and p). The empty orbitals are cut to the natural ones with fillings over about 10⁻⁴, and MP2 adds the rest. The valence is correlated, with the outer core of groups 1 to 12 and the filled d shell of groups 13 and 14. It isn't extrapolated to a complete basis.", "shared_terms": "Every method's value includes the same spin–orbit shift, from two-component X2C with Boettger's screening, in a split-valence basis, with 30% exact and 70% non-collinear Slater exchange, whose spin part is scaled where a transition metal's spin would otherwise change. In tests that scaling itself lowered a state by up to 0.14 eV (2% of an ionisation energy), and which states had it isn't recorded. The shift can also miss much of a degenerate level's lowering, which matters most in small radicals of heavy metals. Adiabatic values and thresholds are for 0 K, with the same unscaled zero-point energies. Vertical ones have none. An affinity is positive where the anion lies below the neutral.", "neutrals_whose_search_was_refined_in_PBE0-D3(BJ)_in_dft": ["V(OMe)3", "OCH3"]}, "checks_against_measurements": ["On 24 measured vertical ionisation energies of transition metals' compounds (d⁰ and d¹⁰ halides and oxides, metallocenes and two carbonyls), ωB97M-V is off by a mean of 0.22 eV (2.3%), which passes the limit of 5% that was set beforehand, as do its trends. It had no case like this one, so this counts as unchecked.", "On 23 measured adiabatic ionisation energies of transition metals' compounds (small oxides, carbonyls, Cp compounds and three monofluorides), ωB97M-V is off by a mean of 0.22 eV (2.9%), which passes the limit of 5% that was set beforehand, as do its trends. It had no case like this one, so this counts as unchecked.", "On 36 measured adiabatic electron affinities of transition metals' compounds (mostly oxides and carbonyls, with only two halides), ωB97M-V is off by a mean of 0.20 eV (9.8%), which passes the limit of 12% that was set beforehand, as do its trends. It had no case like this one, so this counts as unchecked.", "On 14 measured vertical detachment energies (two thirds of them of metal halides' closed-shell anions), ωB97M-V is off by a mean of 0.13 eV (2.7%), but that is too few to judge. It gave no value for 1 more. Its mean signed error is -2.0%, and its largest is 0.22 eV. Its differences between related molecules are 17% off, and 5 of the 5 that are clearly not zero have the right sign. The other methods' mean errors are PBE0-D3(BJ) 11.1% on 14, r²SCAN-D4 15.0% on 14, B2GP-PLYP-D3(BJ) 5.4% on 14, CCSD(T) 1.2% on 14.", "On 16 measured thresholds of dissociative ionisation (of halomethanes, three hydrides and three carbonyls), ωB97M-V is off by a mean of 0.25 eV (2.1%), which passes the limit of 3% that was set beforehand, as do its trends. It had no case like this one, so this counts as unchecked.", "Vertical affinities and the other thresholds have no check of their own."], "check_of_the_search": "120 of these molecules, of up to 25 atoms, were drawn at random and calculated again from other starts, with twice the search. Of 63 main-group ones, 59 kept their ionisation energies and adiabatic affinity within 0.05 eV (about 0.5% of an ionisation energy), and in 1 a value changed by over 0.2 eV or only one search found the ion. Of 57 with a transition metal, 54 kept their ionisation energies and adiabatic affinity within 0.05 eV (about 0.5% of an ionisation energy), and in none a value changed by over 0.2 eV or only one search found the ion.", "check_in_a_second_code": "Psi4 1.11 repeated ωB97M-V's single points for 56 small molecules drawn at random, from its own first guess and with no search for the electronic state. Of 99 adiabatic ionisation energies and affinities, 88 agree within 0.02 eV (about 0.2% of an ionisation energy, or 1% of an affinity), and 9 differ by over 0.1 eV. In 8 of those Psi4's total energies are the higher, as they would be if it stopped in a higher state. The median difference is 0.3 meV. ", "doubts": ["Some of these results are doubtful; see the notes after them."], "ionisation": {"vertical_ionisation_energy": {"eV": {"ωB97M-V": 7.6, "PBE0-D3(BJ)": 7.39, "r²SCAN-D4": 6.9, "B2GP-PLYP-D3(BJ)": 7.01, "CCSD(T)": 7.2}, "agreement": "They agree on its sign, and span 0.70 eV (9% of ωB97M-V's).", "of_which_eV": {"spin–orbit": 0.0}}, "adiabatic_ionisation_energy": {"eV": {"ωB97M-V": 6.75, "PBE0-D3(BJ)": 6.58, "r²SCAN-D4": 6.2, "B2GP-PLYP-D3(BJ)": 6.22, "CCSD(T)": 6.36}, "agreement": "They agree on its sign, and span 0.55 eV (8% of ωB97M-V's).", "of_which_eV": {"zero-point": 0.06, "spin–orbit": 0.0}}, "the_ion's_relaxation_from_the_neutral's_structure_in_ωB97M-V_eV": -0.92, "the_orbital_that_is_emptied_in_ωB97M-V": {"percent_on": {"V 3d": 78, "O 2p": 15}, "rms_radius_Å": 1.2, "without_that_electron_it_is_a": "doublet"}}, "attachment": {"adiabatic_electron_affinity": {"eV": {"ωB97M-V": 0.8, "PBE0-D3(BJ)": 0.76, "r²SCAN-D4": 0.6, "B2GP-PLYP-D3(BJ)": 0.67, "CCSD(T)": 0.65}, "agreement": "They agree on its sign, and span 0.20 eV (25% of ωB97M-V's).", "of_which_eV": {"zero-point": 0.1, "spin–orbit": 0.0}}, "anion's_vertical_detachment_energy": {"eV": {"ωB97M-V": 1.59, "PBE0-D3(BJ)": 1.57, "r²SCAN-D4": 1.37, "B2GP-PLYP-D3(BJ)": 1.52, "CCSD(T)": 1.6}, "agreement": "They agree on its sign, and span 0.23 eV (14% of ωB97M-V's).", "of_which_eV": {"spin–orbit": 0.0}}, "the_extra_electron's_orbital_in_the_relaxed_anion_in_ωB97M-V": {"percent_on": {"V 3d": 79, "V 4s": 15}, "rms_radius_Å": 1.3, "without_that_electron_it_is_a": "triplet"}, "notes": ["At the neutral's structure, V(OMe)3⁻ isn't bound in these calculations, so no vertical affinity is given."]}, "breaking": {"a_threshold_is": "The least energy that an electron has to bring, for two parts at rest in their lowest forms. An ion can appear later than that, since no barrier or rate of breaking is calculated, and attachment happens only at the molecule's resonances, which aren't calculated either. A negative threshold means that the step gives out energy. To break a bond into neutrals or an ion pair, an electron usually has to excite the molecule first, which can take several eV more than the energy given. Only the breaks that are listed were calculated, and another, such as one within a ligand or the loss of H2 or HX, may need less.", "breaks": [{"parts": [{"species": "V(OMe)2", "name": "dimethoxovanadium", "spins": {"V(OMe)2": "quartet", "V(OMe)2⁺": "triplet", "V(OMe)2⁻": "triplet"}, "in_ωB97M-V_eV": {"adiabatic ionisation energy": 7.09, "adiabatic electron affinity": 0.37}}, {"species": "OCH3", "name": "methoxy radical", "spins": {"OCH3": "doublet", "OCH3⁺": "singlet", "OCH3⁻": "singlet"}, "in_ωB97M-V_eV": {"adiabatic ionisation energy, to OCH3⁺ (rearranged)": 7.17, "adiabatic electron affinity": 1.46}, "notes": ["OCH3⁺ has 1 stretched or broken C–H bond (1.89 Å) and 1 new O–H contact at a bonding distance (0.98 Å).", "In the search's def2-SVP, the lowest form with the neutral's bonds is a triplet 3.5 eV higher, which may not be a minimum."]}], "thresholds": [{"bond dissociation energy at 0 K": "V(OMe)3 → V(OMe)2 + OCH3", "eV": {"ωB97M-V": 3.33, "PBE0-D3(BJ)": 3.23, "r²SCAN-D4": 3.42, "B2GP-PLYP-D3(BJ)": 3.39, "CCSD(T)": 3.55}, "agreement": "They agree on its sign, and span 0.32 eV (10% of ωB97M-V's).", "of_which_eV": {"zero-point": -0.12, "spin–orbit": 0.0}}, {"dissociative ionisation": "e⁻ + V(OMe)3 → V(OMe)2⁺ + OCH3 + 2 e⁻", "eV": {"ωB97M-V": 10.42, "PBE0-D3(BJ)": 10.34, "r²SCAN-D4": 10.58, "B2GP-PLYP-D3(BJ)": 10.41, "CCSD(T)": 10.67}, "agreement": "They agree on its sign, and span 0.33 eV (3% of ωB97M-V's).", "of_which_eV": {"zero-point": -0.09, "spin–orbit": 0.0}, "dissociation_energy_of_V(OMe)3⁺_into_these_in_ωB97M-V_eV": 3.67}, {"dissociative ionisation": "e⁻ + V(OMe)3 → V(OMe)2 + OCH3⁺ (rearranged) + 2 e⁻", "eV": {"ωB97M-V": 10.5, "PBE0-D3(BJ)": 10.59, "r²SCAN-D4": 10.86, "B2GP-PLYP-D3(BJ)": 10.57, "CCSD(T)": 10.69}, "agreement": "They agree on its sign, and span 0.36 eV (3% of ωB97M-V's).", "of_which_eV": {"zero-point": -0.01, "spin–orbit": 0.0}, "dissociation_energy_of_V(OMe)3⁺_into_these_in_ωB97M-V_eV": 3.76}, {"dissociative attachment": "e⁻ + V(OMe)3 → V(OMe)2⁻ + OCH3", "eV": {"ωB97M-V": 2.96, "PBE0-D3(BJ)": 3.07, "r²SCAN-D4": 3.29, "B2GP-PLYP-D3(BJ)": 3.31, "CCSD(T)": 3.26}, "agreement": "They agree on its sign, and span 0.35 eV (12% of ωB97M-V's).", "of_which_eV": {"zero-point": -0.16, "spin–orbit": 0.0}, "dissociation_energy_of_V(OMe)3⁻_into_these_in_ωB97M-V_eV": 3.76}, {"dissociative attachment": "e⁻ + V(OMe)3 → V(OMe)2 + OCH3⁻", "eV": {"ωB97M-V": 1.86, "PBE0-D3(BJ)": 1.85, "r²SCAN-D4": 2.03, "B2GP-PLYP-D3(BJ)": 1.89, "CCSD(T)": 2.01}, "agreement": "They agree on its sign, and span 0.18 eV (10% of ωB97M-V's).", "of_which_eV": {"zero-point": -0.15, "spin–orbit": 0.0}, "dissociation_energy_of_V(OMe)3⁻_into_these_in_ωB97M-V_eV": 2.67}, {"ion pair": "e⁻ + V(OMe)3 → V(OMe)2⁺ + OCH3⁻ + e⁻", "eV": {"ωB97M-V": 8.96, "PBE0-D3(BJ)": 8.96, "r²SCAN-D4": 9.19, "B2GP-PLYP-D3(BJ)": 8.91, "CCSD(T)": 9.13}, "agreement": "They agree on its sign, and span 0.28 eV (3% of ωB97M-V's).", "of_which_eV": {"zero-point": -0.12, "spin–orbit": 0.0}}]}], "notes": ["In ωB97M-V the lowest dissociative ionisation here is e⁻ + V(OMe)3 → V(OMe)2⁺ + OCH3 + 2 e⁻, at 10.42 eV. It's the lowest in the other methods too.", "In ωB97M-V the lowest dissociative attachment here is e⁻ + V(OMe)3 → V(OMe)2 + OCH3⁻, at 1.86 eV. It's the lowest in the other methods too."]}, "structures": [{"species": "V(OMe)3", "spin": "triplet", "⟨S²⟩_in_ωB97M-V": 2.01, "spins_relaxed": ["singlet", "triplet"], "electronic_energies_of_other_low_spins_over_this_one_eV": {"singlet": {"ωB97M-V": 0.24, "PBE0-D3(BJ)": 0.32, "r²SCAN-D4": 0.27, "B2GP-PLYP-D3(BJ)": 0.34, "note": "This is a mixture of spins (⟨S²⟩ is 0.72 in ωB97M-V), so the pure singlet's gap may differ much."}}, "in_ωB97X-D3(BJ)": {"parts": [{"part": "V", "count": 1, "Hirshfeld_charge_e": 0.55, "Hirshfeld_spin": 1.92}, {"part": "OMe", "count": 2, "distances_Å": {"V–O": 1.767}, "Hirshfeld_charge_e": -0.17, "Hirshfeld_spin": 0.01}, {"part": "OMe", "count": 1, "distances_Å": {"V–O": 1.806}, "Hirshfeld_charge_e": -0.21, "Hirshfeld_spin": 0.05}], "angles_degrees": {"O–V–O": [115, 130]}, "zero_point_energy_eV": 3.386, "atoms_Å": "V 0.000 0.000 0.000; C -2.148 -1.700 -1.513; O -1.293 -1.015 -0.648; H -2.303 -2.734 -1.159; H -3.131 -1.200 -1.559; H -1.732 -1.740 -2.536; C 1.356 2.314 -1.615; O 0.809 1.399 -0.713; H 1.441 1.875 -2.625; H 2.363 2.623 -1.284; H 0.723 3.216 -1.681; C 1.794 -1.530 1.645; O 0.740 -0.606 1.531; H 1.466 -2.421 2.211; H 2.647 -1.077 2.181; H 2.163 -1.876 0.659"}}, {"species": "V(OMe)3⁺", "spin": "doublet", "⟨S²⟩_in_ωB97M-V": 0.76, "spins_relaxed": ["doublet", "quartet"], "starts_relaxed": {"by the learned potential": 32, "by DFT": 3}, "in_ωB97X-D3(BJ)": {"parts": [{"part": "V", "count": 1, "Hirshfeld_charge_e": 0.79, "Hirshfeld_spin": 1.07}, {"part": "OMe", "count": 3, "distances_Å": {"V–O": 1.684}, "Hirshfeld_charge_e": 0.07, "Hirshfeld_spin": -0.02}], "angles_degrees": {"O–V–O": [120]}, "zero_point_energy_eV": 3.445, "atoms_Å": "V 0.000 0.000 0.000; C 0.907 2.876 -0.750; O 0.495 1.540 -0.469; H 1.948 2.850 -1.101; H 0.254 3.279 -1.537; H 0.823 3.477 0.166; C -0.945 -0.617 2.896; O -0.514 -0.272 1.580; H -1.161 -1.693 2.931; H -0.141 -0.360 3.600; H -1.848 -0.034 3.125; C 0.187 -2.275 -2.109; O 0.066 -1.275 -1.098; H -0.808 -2.709 -2.284; H 0.878 -3.048 -1.747; H 0.573 -1.811 -3.027"}}, {"species": "V(OMe)3⁻", "spin": "quartet", "⟨S²⟩_in_ωB97M-V": 3.76, "spins_relaxed": ["doublet", "quartet"], "starts_relaxed": {"by the learned potential": 56, "by DFT": 6}, "in_ωB97X-D3(BJ)": {"parts": [{"part": "V", "count": 1, "Hirshfeld_charge_e": 0.27, "Hirshfeld_spin": 2.79}, {"part": "OMe", "count": 3, "distances_Å": {"V–O": 1.915}, "Hirshfeld_charge_e": -0.42, "Hirshfeld_spin": 0.07}], "angles_degrees": {"O–V–O": [119]}, "zero_point_energy_eV": 3.289, "atoms_Å": "V 0.000 0.000 0.000; C -0.415 -2.743 1.048; O -0.303 -1.386 1.286; H 0.490 -3.180 0.564; H -0.567 -3.313 1.995; H -1.277 -3.002 0.389; C -2.093 0.164 -2.096; O -1.485 0.709 -0.980; H -2.499 -0.860 -1.918; H -1.407 0.081 -2.972; H -2.955 0.785 -2.435; C 2.462 -0.348 -1.620; O 1.781 0.327 -0.623; H 1.954 -0.292 -2.612; H 3.485 0.069 -1.771; H 2.598 -1.433 -1.399"}}], "notes_on_the_results": {"doubts": ["ωB97M-V is 0.41 eV from CCSD(T) for the vertical ionisation energy (and over 0.35 eV for the adiabatic ionisation energy), so the main value is unsure.", "CCSD(T) is unsure, since its triples move it by 0.89 eV for the vertical ionisation energy (and over 0.6 eV for the adiabatic ionisation energy).", "In the reference determinant of CCSD(T), V(OMe)2⁻ is a mixture of spins (⟨S²⟩ is 2.50, against 2.00 for a pure triplet), which makes CCSD(T) and B2GP-PLYP-D3(BJ) less sure."]}, "run_times": ["ωB97X-D3(BJ) relaxations of a neutral species, with its vibrations, and its single points in four functionals and with spin–orbit coupling, and its ions at that structure, its Hartree–Fock orbitals and its dipole in small fields, in PySCF (16 atoms): 2,228 s on 8 vCPUs (AMD EPYC).", "CCSD(T) in a quadruple-zeta basis, in PySCF, 5 runs (16 atoms): 6,028 to 11,854 s each on 32 vCPUs (AMD EPYC, Intel Xeon).", "search over the ions' shapes, conformers and spins, with the learned potential OrbMol-v2, 3 runs (5 to 16 atoms): 34 to 85 s each on 4 vCPUs (AMD EPYC).", "ωB97X-D3(BJ) relaxations of a cation, with its vibrations, and its single points in four functionals and with spin–orbit coupling, in PySCF (16 atoms): 1,165 s on 8 vCPUs (AMD EPYC).", "ωB97X-D3(BJ) relaxations of an anion, with its vibrations, and its single points in four functionals and with spin–orbit coupling, in PySCF (16 atoms): 2,452 s on 8 vCPUs (AMD EPYC).", "search over shapes, conformers and spins, with the learned potential OrbMol-v2 (11 atoms): 29 s on 4 vCPUs (AMD EPYC).", "ωB97X-D3(BJ) relaxations of a neutral species, with its vibrations, and its single points in four functionals and with spin–orbit coupling, and its ions at that structure, its Hartree–Fock orbitals and its dipole in small fields, in PySCF, 2 runs (5 to 11 atoms): 64 to 1,051 s each on 4 vCPUs (AMD EPYC).", "CCSD(T) in a quadruple-zeta basis, in PySCF, 6 runs (11 atoms): 980 to 2,489 s each on 16 vCPUs (AMD EPYC, Intel Xeon).", "ωB97X-D3(BJ) relaxations of a cation, with its vibrations, and its single points in four functionals and with spin–orbit coupling, in PySCF, 2 runs (5 to 11 atoms): 71 to 1,286 s each on 4 vCPUs (AMD EPYC).", "ωB97X-D3(BJ) relaxations of an anion, with its vibrations, and its single points in four functionals and with spin–orbit coupling, in PySCF, 2 runs (5 to 11 atoms): 70 to 2,514 s each on 4 vCPUs (AMD EPYC).", "CCSD(T) in a quadruple-zeta basis, in PySCF, 3 runs (5 atoms): 11 to 30 s each on 4 vCPUs (AMD EPYC)."]}